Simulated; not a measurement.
{"formula": "La2O3", "space_group": "R-3c", "property": "Seebeck coefficient against doping and temperature", "of": {"carriers": "holes"}, "method": {"name": "Boltzmann equation at a constant relaxation time, on HSE06's bands with spin–orbit coupling, as our own script fitted them to its levels and r²SCAN's", "program": "The DFT code and BoltzTraP2 26.3.1", "known_error": "In our only tests with gaps over 1 eV in r²SCAN, on three oxides and TiCoSb, whose gaps reach 2.2 eV, it fell short of all 14 measured coefficients, typically by a third."}, "notes": ["BoltzTraP2 interpolated the bands from 232 k-points that symmetry leaves distinct, and misses further points near the edges by about 2 meV.", "Each mass is that of one parabolic band with as many holes and the same conductivity or Seebeck coefficient.", "The values without an axis are for grains of all orientations side by side.", "While one sign of carrier conducts, the coefficient depends on how the relaxation time changes with energy, and not on its length. The second set of values has scattering in proportion to the density of states, which in doped crystals missed measurements by more, nearly always falling short, and sometimes had the wrong sign.", "Doping only moves the Fermi level in the static crystal's bands, which is crude at 10²¹ per cm³. Phonon drag and polarons are left out, and whether the crystal can be so doped or so heated isn't calculated.", "The remaining notes are on the crystal's structure and ground state.", "The gap in r²SCAN is typically 20 to 30% too narrow, by our tests."], "caution": "Some of these results are doubtful; see the notes after them.", "structure": {"cell": {"a": 6.251, "c": 15.628}, "sites": [["La", "12c", 0, 0, 0.1374], ["O", "18e", 0.2856, 0, 0.25]], "relaxed_in": "r²SCAN", "starting_structure": "a calculated one from the Alexandria database"}, "values": {"net_doping_per_cm3": [1e+18, 1e+19, 1e+20, 1e+21], "seebeck_coefficient_microvolt_per_K": {"300 K": [723, 524, 329, 152], "600 K": [801, 602, 404, 209], "900 K": [834, 635, 437, 239]}, "seebeck_coefficient_with_scattering_by_density_of_states_microvolt_per_K": {"300 K": [649, 451, 256, 88], "600 K": [753, 554, 357, 171], "900 K": [802, 604, 406, 212]}, "seebeck_coefficient_by_axis_microvolt_per_K": {"a": {"300 K": [727, 528, 333, 154], "600 K": [801, 603, 405, 209], "900 K": [832, 634, 435, 237]}, "c": {"300 K": [708, 510, 314, 140], "600 K": [798, 600, 402, 210], "900 K": [841, 642, 444, 248]}}, "conductivity_over_relaxation_time_1e18_per_ohm_m_s": {"300 K": [0.017, 0.17, 1.7, 15], "600 K": [0.012, 0.12, 1.2, 11], "900 K": [0.0095, 0.095, 0.94, 8.9]}, "conductivity_over_relaxation_time_by_axis_1e18_per_ohm_m_s": {"a": {"300 K": [0.02, 0.2, 2.0, 18], "600 K": [0.015, 0.15, 1.5, 14], "900 K": [0.011, 0.11, 1.1, 11]}, "c": {"300 K": [0.011, 0.11, 1.1, 8.7], "600 K": [0.0072, 0.072, 0.71, 6.5], "900 K": [0.0056, 0.056, 0.56, 5.3]}}, "fermi_level_below_the_valence_band_top_eV": {"300 K": [-0.15, -0.09, -0.03, 0.04], "600 K": [-0.37, -0.25, -0.13, 0.0], "900 K": [-0.61, -0.43, -0.25, -0.06]}, "conductivity_mass_in_electron_masses": {"300 K": [1.6, 1.6, 1.7, 1.9], "600 K": [2.3, 2.3, 2.3, 2.5], "900 K": [3.0, 3.0, 3.0, 3.2]}, "seebeck_mass_in_electron_masses": {"300 K": [5.9, 5.9, 5.9, 6.2], "600 K": [5.4, 5.4, 5.4, 5.2], "900 K": [4.6, 4.6, 4.6, 4.5]}, "highest_power_factor_over_relaxation_time_1e10_W_per_m_K2_s": {"300 K": 34, "600 K": 49, "900 K": 51}, "doping_at_that_power_factor_per_cm3": {"300 K": 9e+20, "600 K": 1e+21, "900 K": 1e+21}, "seebeck_coefficient_at_that_power_factor_microvolt_per_K": {"300 K": 157, "600 K": 209, "900 K": 239}, "gap_of_these_bands_eV": 5.15}, "ground_state": {"method": "r²SCAN", "program": "dft", "energy_above_hull_meV_per_atom": 51, "magnetic_order": "none"}, "notes_on_the_results": {"notes": ["The bands are r²SCAN's, corrected by a fit to HSE06's own levels at 49 k-points. Near the edges the fit misses a point that is left out of it by about 4 meV, on average.", "The bands have a gap of 5.15 eV, against a gap of 4.21 eV in r²SCAN with spin–orbit coupling. HSE06 places f bands only roughly, so these results would be unreliable if the narrow f bands of La lay near a band edge, which this calculation doesn't tell.", "Within 0.3 eV of their top, the valence bands have maxima at a point near k = (0, 0.57, 0.43) (6 valleys), at the zone-boundary point k = (0, 0.5, 1) (3 valleys, 0.12 eV lower), at a point near k = (0.26, 0.47, 0.5) (6 valleys, 0.15 eV lower) and at a point near k = (0, 0.32, 0.14) (6 valleys, 0.24 eV lower). Here k is in the reciprocal axes of the conventional cell. Valleys with a barrier of under 15 meV between them count as one.", "The highest power factor is sought among the dopings of 10¹⁷ to 10²¹ per cm³ that give the coefficient the carriers' own sign, and leave the Fermi level within 0.5 eV of the gap. At 600 and 900 K it is still rising at one of those limits.", "The remaining notes are on the crystal's structure and ground state.", "The crystal lies 51 meV per atom above another structure of this formula, one from the Materials Project in space group P-3m1."]}, "run_times": {"this_property": ["r²SCAN+SOC single point with band energies, 4 runs (10 atoms, 4×4×4 k-mesh): from 11 s (bands at 23 k-points) to 42 s (bands at 151 k-points) on 16 vCPUs, summing to 81 s.", "r²SCAN+SOC single point with band energies, 2 runs (10 atoms, 4×4×4 k-mesh): 11 s (bands at 6 k-points) and 18 s (bands at 7 k-points) on 4 vCPUs.", "Gaussian-process model of a hybrid's correction to the bands, 3 runs: 2 s each on 4 vCPUs (AMD EPYC), summing to 6 s.", "HSE06+SOC single point with band energies, 2 runs (10 atoms, 3×3×3 k-mesh, light settings): 72 s (bands at 19 k-points) and 3.6 min (bands at 24 k-points) on 16 vCPUs.", "BoltzTraP2, band interpolation and Boltzmann transport (10 atoms, 13 bands, 232 irreducible k-points): 7 s on 4 vCPUs (AMD EPYC).", "BoltzTraP2, band interpolation and search for valleys (10 atoms, 13 bands, 232 irreducible k-points): 2 s on 4 vCPUs (AMD EPYC).", "Together these used 1.7 vCPU-hours."]}}